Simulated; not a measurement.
{"formula": "CuSeS", "space_group": "Pmn2_1", "property": "electric field gradients and quadrupole couplings", "method": {"name": "r²SCAN", "program": "dft", "known_error": "In our tests on 74 crystals, 83 quadrupole couplings of various elements lay typically 10% from the measured ones, and within 25% four times in five, though small ones can be far off."}, "notes": ["The gradients are for atoms at rest. Vzz is the tensor's principal value of largest size. A coupling is the size of eQVzz/h, for the isotope's tabulated quadrupole moment Q (Stone, IAEA, INDC(NDS)-0833, 2021)."], "caution": "Some of these results are doubtful; see the notes after them.", "structure": {"cell": {"a": 3.662, "b": 6.047, "c": 4.862}, "sites": [["Cu", "2a", 0, 0.2276, 0], ["Se", "2a", 0, 0.6411, 0.1686], ["S", "2a", 0, 0.8604, 0.8099]], "relaxed_in": "r²SCAN", "starting_structure": "a calculated one from the Open Quantum Materials Database"}, "values": {"sites": {"Cu": {"Vzz_1e21_V_per_m2": -1.09, "asymmetry": 0.25, "Vzz_axis": "at 72° to its shortest bond (to S)", "isotope": "63Cu", "quadrupole_coupling_size_MHz": 5.81, "highest_NQR_line_MHz": 2.93}, "Se": {"Vzz_1e21_V_per_m2": 42.1, "asymmetry": 0.14}, "S": {"Vzz_1e21_V_per_m2": 17.0, "asymmetry": 0.14, "isotope": "33S", "quadrupole_coupling_size_MHz": 28.5, "highest_NQR_line_MHz": 14.3}}}, "ground_state": {"method": "r²SCAN", "program": "dft", "energy_above_hull_meV_per_atom": 49, "magnetic_order": "none"}, "notes_on_the_results": {"notes": ["By Löwdin's projections, Cu's d orbitals hold 9.65 electrons, and dxy + dx²−y² − (dxz + dyz)/2 − dz² is −0.02, with z along the axis of Vzz. These counts move charge from anions to cations, so they compare only between sites with like neighbours, and to about 0.03 electron. A positive imbalance makes Vzz more positive, but uneven p orbitals, which aren't counted, often outweigh it.", "At Se and S, a coarser mesh of k-points may change the gradient by up to a quarter, or by 0.04 × 10²¹ V/m² where it is small."]}, "run_times": {"this_property": ["r²SCAN single point with electric field gradients (6 atoms, 3,600 k-points): 30 s on 16 vCPUs (AMD EPYC).", "r²SCAN single point with electric field gradients (6 atoms, 1,728 k-points): 46 s on 4 vCPUs (AMD EPYC).", "r²SCAN single point (6 atoms, 840 k-points): 33 s on 4 vCPUs (AMD EPYC).", "Together these used 13 vCPU-minutes."]}}